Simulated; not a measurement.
{"formula": "Rh2ZnB", "space_group": "Cmcm", "property": "relaxed structure and formation energy", "method": {"name": "r²SCAN", "program": "dft", "known_error": "On alloys and other crystals with few anions or none in our tests, it missed measured formation enthalpies by 0.05 eV per atom and volumes by 1.5% on average. Its competing phases and elements may have used any of our builds. Put on one zero, their energies agreed within 0.13 meV per atom in nine of ten, but about one magnetic run in fifty ended in another state."}, "notes": ["A learned potential took the relaxation's first steps, and DFT finished it. No distortion of lower symmetry was looked for, except any that an order of spins or orbitals brings, so the crystal may be unstable against one.", "The hull is built from a list of measured and predicted phases of these elements, in the same method. Most of those were relaxed by a learned potential and then loosely by DFT, which in a few left the potential's cell as it was.", "In our tests the cohesive energies of 22 transition metals missed by 0.4 eV per atom on average, and a compound carries its elements' errors in proportion.", "The states at the Fermi level are averaged over about 0.1 eV.", "The formation energy is relative to fcc Rh, hcp Zn and α-rhombohedral B.", "Our list of phases has no other structure of this formula, so none was compared."], "structure": {"cell": {"a": 2.903, "b": 11.489, "c": 5.671}, "sites": [["Rh", "8f", 0, 0.1455, 0.0001], ["Zn", "4c", 0, 0.5019, 0.25], ["B", "4c", 0, 0.2869, 0.25]], "relaxed_in": "r²SCAN", "before_relaxation": {"source": "a calculated one from the Open Quantum Materials Database", "space_group": "Cmcm", "cell": {"a": 2.915, "b": 11.68, "c": 5.713}, "sites": [["Rh", "8f", 0, 0.1467, 0.0004], ["Zn", "4c", 0, 0.5018, 0.25], ["B", "4c", 0, 0.2865, 0.25]]}}, "values": {"formation_energy_eV_per_atom": -0.48, "energy_above_hull_meV_per_atom": 0, "cohesive_energy_eV_per_atom": 5.12, "band_gap_eV": 0.0, "states_at_fermi_level_per_eV_per_atom": 0.34, "unenhanced_sommerfeld_coefficient_mJ_per_K2_per_mol_of_atoms": 0.81, "density_g_per_cm3": 9.9, "volume_Å3_per_atom": 11.82, "magnetic_order": "none", "dimensions_of_bonding": 3, "is_polar": false, "nearest_neighbours_Å": {"Rh–B": 2.16, "Zn–B": 2.47}, "neighbours": {"Rh": "3 B (1 at 2.16 and 2 at 2.17 Å), 4 Zn (2 at 2.61 and 2 at 2.64 Å) and 6 Rh at 2.81 to 2.90 Å", "Zn": "1 B at 2.47 Å, 8 Rh (4 at 2.61 and 4 at 2.64 Å) and 4 Zn (2 at 2.84 and 2 at 2.90 Å)", "B": "6 Rh (2 at 2.16 and 4 at 2.17 Å) and 1 Zn at 2.47 Å"}, "lowest_mixture_of_other_formulas": [{"formula": "Rh18Zn11B8", "space_group": "P4/mbm", "share_of_atoms": 0.841, "formation_energy_eV_per_atom": -0.474, "structure_is_from": "the Materials Project"}, {"formula": "Rh4B3", "space_group": "R-3m", "share_of_atoms": 0.159, "formation_energy_eV_per_atom": -0.401, "structure_is_from": "OQMD"}], "energy_above_that_mixture_meV_per_atom": -18}, "notes_on_the_results": {"notes": ["The relaxed crystal is itself among the listed phases, one from OQMD.", "No lower state came from starting with parallel spins."]}, "run_times": {"relaxation_and_ground_state": ["The learned potential PET-MAD, first guess at the structure, which DFT may not use (8 atoms): 18 s on 4 vCPUs (AMD EPYC).", "r²SCAN single point, 5 runs (8 atoms): from 6 s (360 k-points, light settings) to 12 s (1,120 k-points) on 4 vCPUs (AMD EPYC), summing to 46 s.", "r²SCAN relaxation (8 atoms, 400 k-points, 5 steps): 7 s on 16 vCPUs (AMD EPYC).", "r²SCAN single point with band energies (8 atoms, 540 k-points, bands at 382 k-points): 8 s on 16 vCPUs (AMD EPYC).", "Together these used 8.3 vCPU-minutes."]}}